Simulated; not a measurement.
{"film": "amorphous In–Ga oxide (In:Ga = 3:1)", "defect": "an oxygen vacancy", "method": "Plane-wave PAW DFT in VASP 6.6.1, with the potentials In_d, Ga_d_GW, Zn, O and H, at 450 eV, in a periodic amorphous cell of about 72 metal atoms, made self-consistent at the one k-point (¼, ¼, ¼). Each run begins with a rough one in PBEsol, which in a charged cell gives a BRMIX warning, as it starts from neutral atoms. Every run is a single point at a structure that r²SCAN relaxed in our DFT code, in a cell that a learned potential had quenched. A defect's structure is a minimum from a search about one site. It needn't be the lowest there, nor its charge the stable one. The cell has one defect for about 100 O, and a uniform background cancels any charge. Its O are matched to the perfect film's by the least movement, which also names any vacant site, and a distance from the defect is from the nearest of that site and its H. r²SCAN and LAK are meta-GGAs, and HSE06 is a screened hybrid. A quadrupole coupling, as NMR sees it, is C_Q = eQV_zz/h, where V_zz is the largest principal value in size of the electric field gradient at the nucleus, with the atoms at rest and no spin. η is that tensor's asymmetry, from 0 to 1, and near 1 the sign of C_Q means little. Q is 2.85783 for ²H, −25.58 for ¹⁷O, 772 for ¹¹⁵In, 107 for ⁷¹Ga and 122 for ⁶⁷Zn, in mb (Pyykkö, Mol. Phys. 116, 1328, 2018), the last good to 8%. The cores are frozen, so their polarisation is left out. The atoms described are any H, any hydroxyl's O, the nearest metal to any H on metal and, where electrons are trapped, the nearby metal or pair of metals whose spheres gain most s electrons in r²SCAN. Beside an H, those must also match the metals that hold the electrons in our DFT code. If that leaves no O or no metal, the most changed one is added, which is that within 4 Å whose 1s level the defect moves most, up or down. In, Ga and Zn count as bonded to O within 2.65, 2.35 and 2.5 Å, and to H within 2.45, 2.2 and 2.25, and H to O within 1.3.", "film's_making": "The film is modelled by 8 cubic, periodic and stoichiometric cells of 180 atoms, with no surface and no hydrogen of their own. A learned potential cooled each from a melt, at 10 K/ps from 1,900 to 700 K, at no pressure. r²SCAN relaxed the cells to zero pressure, though a cube keeps a shear stress of about 1 GPa, and aged them: it put a vacancy (neutral, and +2) or a proton at each O, or a hydride beside each metal atom, relaxed, undid that and relaxed again, and kept any form that was over 0.04 eV lower with no O–O or metal–metal bond. A wider search can still find lower ones. A sputtered or ALD film isn't made so, and its structure may differ.", "known_errors": "Against PySCF's r²SCAN with all electrons in 11 small molecules, the gradients at In, Ga and Zn were on average 10 to 12% too small with the usual potentials, and 2 to 4% with semicore ones, which free the next s and p shells. With either they were about 4% too small at O, and 3% too large at H. In four cells of amorphous InGaZnO₄, semicore potentials raised In's by 10%, Ga's by 9% and Zn's by 4%. No value here is corrected for that. In five defects' cells with the usual potentials, a cutoff of 600 eV or four k-points moved an element's in r²SCAN by under 1% on average. No larger cell was tried, and no second code has repeated a film.", "lab_check": "Against seven measured couplings of Zn, Ga and O in crystalline oxides and hydroxides, r²SCAN's median miss was 20%, which misses our bar of 15%, LAK's 20% and HSE06's 18%. r²SCAN's were 20 to 26% too small at three Ga, 43% at the one Zn, and up to 17% too large at three O. With semicore potentials, which we tried afterwards, its median miss was 18%. We found none at In or H, or in a film.", "series": "Quadrupole couplings: oxygen vacancies in amorphous In–Ga oxide (In:Ga = 3:1)", "cell": {"name": "cell 7, site 162, from a later search", "atoms_with_no_defect": "In54 Ga18 O108", "side_Å": 13.26, "film's_density_g/cm³": 6.51}, "charge": "+2", "metals_about_the_vacant_site_in_the_perfect_film": "In2Ga", "atoms_within_4_Å_of_the_defect_or_described_below,_by_their_numbers_in_this_cell,_xyz_in_Å": "the vacant site: 0.00 0.00 0.00; O 108: -0.71 1.13 1.15; Ga 58: -1.04 1.66 -0.57; In 48: 1.27 1.07 1.88; O 125: -1.40 0.86 -2.22; In 8: -2.33 -1.80 -0.32; O 76: 2.53 -0.70 1.44; O 178: -3.08 0.08 -0.16; O 164: 0.20 3.01 -0.87; O 72: -0.83 -2.66 -1.54; In 25: -1.58 0.02 2.80; O 74: 0.58 -3.08 0.90; O 95: 2.07 1.07 -2.31; O 123: 0.48 -0.27 3.26; O 103: -2.19 -1.80 1.72; O 141: 2.72 1.91 0.72; Ga 65: 2.29 -2.47 0.67; O 102: 2.66 -2.28 -1.14; O 130: -2.61 2.77 -0.66; In 53: 1.16 -2.67 -2.59", "about_this_form": ["The film doesn't go back once this defect is undone, so its changes include a lasting rearrangement."], "nuclei": [{"nucleus": "¹⁷O of atom 178", "is": "the most changed O within 4 Å", "neighbours_(and_how_many_O_each_metal_has)": "In at 2.03 Å (4 O), In at 2.11 Å (5 O), In at 2.13 Å (6 O)", "from_the_defect_Å": 3.08, "in_the_perfect_film": "In at 2.07 Å (4 O), Ga at 2.11 Å (6 O), In at 2.17 Å (6 O), In at 2.21 Å (5 O)", "moved_from_there_Å": 0.17, "in_the_perfect_film_in_r²SCAN": {"C_Q_MHz": 2.23, "η": 0.21}, "C_Q_MHz": {"r²SCAN": 3.37, "LAK": -3.11, "HSE06": 3.59}, "η": {"r²SCAN": 0.94, "LAK": 0.99, "HSE06": 0.91}}, {"nucleus": "¹¹⁵In of atom 53", "is": "the most changed metal within 4 Å", "neighbours": "O at 2.07, 2.12, 2.25, 2.25 and 2.35 Å; nearest metal Ga at 3.24 Å", "from_the_defect_Å": 3.9, "in_the_perfect_film": "O at 2.11, 2.11, 2.12, 2.21 and 2.38 Å; nearest metal Ga at 3.12 Å", "moved_from_there_Å": 1.87, "in_the_perfect_film_in_r²SCAN": {"C_Q_MHz": 160, "η": 0.94}, "C_Q_MHz": {"r²SCAN": -229, "LAK": -225, "HSE06": -241}, "η": {"r²SCAN": 0.4, "LAK": 0.4, "HSE06": 0.41}}], "other_atoms_within_4_Å": {"columns": "the atom (and its neighbours), its distance from the defect in Å, C_Q in MHz in the perfect film in r²SCAN, the same here in r²SCAN, LAK and HSE06, and η here in r²SCAN", "rows": ["O 108 (In2Ga, was In3Ga) 1.77 -1.92 4.39 4.02 4.66 0.79", "Ga 58 (4 O, was 6 O) 2.04 -11.7 -18.6 -18.8 -19.5 0.90", "In 48 (5 O, was 6 O) 2.51 -229 -280 -278 -295 0.53", "O 125 (In2Ga, was In3Ga) 2.76 4.10 5.07 4.75 5.32 0.97", "In 8 (4 O) 2.97 -242 -243 -237 -259 0.48", "O 76 (In3Ga) 3.00 2.22 2.45 2.25 2.57 0.28", "O 164 (InGa2) 3.14 5.06 5.24 4.94 5.41 0.05", "O 72 (In4) 3.18 3.38 -5.12 -4.85 -5.34 0.45", "In 25 (6 O) 3.22 185 -169 -168 -179 0.46", "O 74 (In2Ga) 3.26 5.06 5.32 4.93 5.58 0.70", "O 95 (InGa2, was In2Ga2) 3.28 1.76 2.40 2.19 2.45 0.52", "O 123 (In4, was In3) 3.30 3.22 3.05 2.94 3.16 0.38", "O 103 (In4) 3.31 -1.45 -1.49 -1.34 -1.63 0.65", "O 141 (In2Ga) 3.40 5.44 5.53 5.08 5.80 0.24", "Ga 65 (4 O) 3.43 23.6 19.7 19.8 20.6 0.22", "O 102 (In2Ga) 3.68 5.36 5.48 5.09 5.70 0.57", "O 130 (In3Ga) 3.86 3.26 2.68 2.55 2.79 0.84"]}, "run_times": ["r²SCAN ground state, with core levels and field gradients, in VASP, 2 runs (179 to 180 atoms): 654 to 718 s each on 16 vCPUs (AMD EPYC, Intel Xeon).", "LAK ground state, with core levels and field gradients, in VASP (179 atoms): 889 s on 16 vCPUs (Intel Xeon).", "HSE06 ground state, with core levels and field gradients, in VASP (179 atoms): 2,531 s on 16 vCPUs (Intel Xeon)."]}